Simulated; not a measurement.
{"formula": "Cu2AgIn", "space_group": "Fm-3m", "property": "orbital make-up of the electronic states", "method": {"name": "r²SCAN, with Löwdin's projections of the states", "program": "our DFT code", "known_error": "In our tests on 61 crystals, our DFT code and VASP agreed within 0.05 eV on a centre and 1 point on a share nine times in ten, but another choice of orbitals often changes a share by 10 to 60% of itself, and typically moves a centre by 0.1 eV, or by 0.3 for an early metal's d and 0.7 for a metal's p."}, "notes": ["Our DFT code projects the states on free atoms' orbitals, made orthogonal by Löwdin's method, and our own script averages over energy, so counts and shares are approximate.", "A shell's centre is the mean energy of the middle 80% of its filled states, over all its element's atoms, and its marks are the means around their 10% and 90% points. Its count includes its share of the bonds, so a formally empty shell has one too.", "Energies are from the Fermi level, and states are counted down to −12 eV, or −17 for In 5s and In 5p. A shell may have gaps between its marks, so its centre is a mean and needn't be a level. Weight in a distant band can pull a mark far out, and the centre too.", "Densities of states are of both spins, and are converged to about 5%, except beside narrow peaks and in dips. Those at the Fermi level are averaged over about 0.1 eV, so beside a steep edge they take in its tail.", "The rest of the states lies in shells that aren't named, such as most elements' outer s, or in no orbital, as between the atoms. Most metals' empty p shells aren't projected on, so their neighbours' counts and shares take in part of that weight.", "These states are calculated without spin–orbit coupling, which would split In 5p."], "values": {"filled_shells": {"Cu 3d": {"electrons_per_atom": 9.8, "centre_eV": -3.09, "lower_mark_eV": -4.3, "upper_mark_eV": -2.4}, "Ag 4d": {"electrons_per_atom": 9.8, "centre_eV": -5.31, "lower_mark_eV": -6.1, "upper_mark_eV": -3.2}, "In 5s": {"electrons_per_atom": 1.4, "centre_eV": -6.35, "lower_mark_eV": -8.8, "upper_mark_eV": -1.4}, "In 5p": {"electrons_per_atom": 2.9, "centre_eV": -3.5, "lower_mark_eV": -6.7, "upper_mark_eV": -0.6}}, "states_at_the_fermi_level_per_eV_per_atom": 0.25, "mean_states_per_eV_per_atom_in_ranges_from_the_fermi_level": {"−1.5 to 0 eV": 0.31, "−0.3 to 0 eV": 0.27, "0 to 0.3 eV": 0.25, "0 to 1.5 eV": 0.21}, "shares_at_the_fermi_level_percent": {"In 5p": 45, "Cu 3d": 16, "In 5s": 8, "Ag 4d": 6, "the rest": 26}, "states_at_the_fermi_level_per_eV_per_atom_of_its_element": {"Cu 3d": 0.08, "Ag 4d": 0.057, "In 5s": 0.085, "In 5p": 0.45}}, "structure": {"cell": {"a": 6.253}, "sites": [["Cu", "8c", 0.25, 0.25, 0.25], ["Ag", "4a", 0, 0, 0], ["In", "4b", 0.5, 0.5, 0.5]], "relaxed_in": "r²SCAN", "starting_structure": "a calculated one from the Alexandria database"}, "ground_state": {"method": "r²SCAN", "program": "our DFT code", "energy_above_hull_meV_per_atom": 69, "magnetic_order": "none"}, "notes_on_the_results": {"notes": ["Within 1.5 eV of the Fermi level the density of states, per eV and atom and averaged over about 0.1 eV, is highest (0.39) at the lower end of that range. Within 1.5 eV of the Fermi level it is lowest (0.16) at the upper end of that range."]}, "run_times": {"this_property": ["Our DFT code, r²SCAN single point with density of states (4 atoms, 10×10×10 k-mesh, 18×18×18 k-mesh for the density of states): 18 s on 4 vCPUs (Intel Xeon)."]}}